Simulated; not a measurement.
{"formula": "Sc6NiSb2", "space_group": "P-62m", "property": "a calculation that gave no result", "of": {"calculation": "magnetocrystalline anisotropy", "settings": {"functional": "r2SCAN", "self-consistent": false}}, "method": {"name": "magnetocrystalline anisotropy, for the crystal as relaxed in r²SCAN", "program": "dft"}, "notes": ["The remaining notes are on the crystal's structure and ground state.", "r²SCAN can give a metal moments that are too large, or that the real one lacks, and can choose the wrong order."], "structure": {"cell": {"a": 7.696, "c": 3.855}, "sites": [["Sc", "3f", 0.3977, 0, 0], ["Sc", "3g", 0.7641, 0, 0.5], ["Ni", "1a", 0, 0, 0], ["Sb", "2d", "1/3", "2/3", 0.5]], "relaxed_in": "r²SCAN", "starting_structure": "a calculated one from the Open Quantum Materials Database"}, "ground_state": {"method": "r²SCAN", "program": "dft", "energy_above_hull_meV_per_atom": 9, "magnetic_order": "ferromagnetic"}, "notes_on_the_results": {"notes": ["The anisotropy is not settled, since the spins' response to spin–orbit coupling could not be solved."]}, "run_times": {"this_calculation": ["r²SCAN single point with force-theorem magnetic anisotropy, stopped by an error (9 atoms, 250 k-points, spin-polarised): 42 s on 16 vCPUs (AMD EPYC)."]}}